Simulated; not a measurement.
{"formula": "Ti3CrGa2C2", "space_group": "P3m1", "property": "relaxed structure and formation energy", "method": {"name": "r²SCAN", "program": "dft", "known_error": "On magnetic metals in our tests, it missed measured formation enthalpies by 0.08 eV per atom and volumes by 2% on average. Its competing phases and elements may have used any of our builds. Put on one zero, their energies agreed within 0.13 meV per atom in nine of ten, but about one magnetic run in fifty ended in another state."}, "notes": ["A learned potential took the relaxation's first steps, and DFT finished it. No distortion of lower symmetry was looked for, except any that an order of spins or orbitals brings, so the crystal may be unstable against one.", "The hull is built from a list of measured and predicted phases of these elements, in the same method. Most of those were relaxed by a learned potential and then loosely by DFT, which in a few left the potential's cell as it was.", "In our tests the cohesive energies of 22 transition metals missed by 0.4 eV per atom on average, and a compound carries its elements' errors in proportion.", "The states at the Fermi level are averaged over about 0.1 eV.", "A label such as Ti1 counts that element's sites, in the structure's order.", "Our list of phases has no other structure of this formula, so none was compared.", "r²SCAN puts the magnetic metals Cr, Fe and Co too low in energy beside many of their compounds, so one that has been made can seem unstable, most of all where that element is among its competing phases. In our tests, the formation energies of CoSb, Co₂P, Zr₂Co, HfCo₂, FeGe, FeSi and Cr₃Si lay about 0.1 to 0.2 eV per atom above measured ones, but those of Pt's alloys with Cr or Fe (CrPt₃, FePt, FePt₃ and Fe₃Pt) lay about as far below.", "r²SCAN can give a metal moments that are too large, or that the real one lacks, and can choose the wrong order."], "caution": "Some of these results are doubtful; see the notes after them.", "values": {"formation_energy_eV_per_atom": -0.661, "energy_above_hull_meV_per_atom": 65, "cohesive_energy_eV_per_atom": 5.47, "band_gap_eV": 0.0, "states_at_fermi_level_per_eV_per_atom": 0.33, "unenhanced_sommerfeld_coefficient_mJ_per_K2_per_mol_of_atoms": 0.77, "density_g_per_cm3": 5.71, "volume_Å3_per_atom": 13.05, "magnetic_order": "antiferromagnetic", "kind_of_order_is_decided_in_this_method": true, "net_moment_μB_per_formula_unit": 0.0, "dimensions_of_bonding": 3, "is_polar": true, "nearest_neighbours_Å": {"Cr–C": 2.03, "Ti–C": 2.09, "Cr–Ga": 2.7, "Ti–Ga": 2.8}, "neighbours": {"Ti1": "3 C at 2.10 Å, 3 Cr at 2.79 Å, 3 Ga at 2.81 Å and 6 Ti at 3.03 Å", "Ti2 and Ti3": "3 C at 2.09 to 2.10 Å, 3 Ga at 2.80 to 2.81 Å and 9 Ti at 2.90 to 3.03 Å", "Cr": "3 C at 2.03 Å, 3 Ga at 2.70 Å, 3 Ti at 2.79 Å and 6 Cr at 3.03 Å", "Ga1": "3 Cr at 2.70 Å, 3 Ti at 2.80 Å and 6 Ga at 3.03 Å [anticuboctahedron]", "Ga2": "6 Ti at 2.81 Å and 6 Ga at 3.03 Å [anticuboctahedron]", "C1": "6 Ti (3 at 2.09 and 3 at 2.10 Å) [CTi₆ octahedron]", "C2": "3 Cr at 2.03 Å and 3 Ti at 2.10 Å [CCr₃Ti₃ octahedron, angles 85 to 97°]"}, "lowest_mixture_of_other_formulas": [{"formula": "Ti3GaC2", "space_group": "P6_3/mmc", "share_of_atoms": 0.75, "formation_energy_eV_per_atom": -0.925, "structure_is_by_analogy": true}, {"formula": "CrGa", "space_group": "P4/mmm", "share_of_atoms": 0.25, "formation_energy_eV_per_atom": -0.126, "structure_is_by_analogy": true}], "energy_above_that_mixture_meV_per_atom": 65}, "structure": {"cell": {"a": 3.033, "c": 13.107}, "sites": [["Ti", "1a", 0, 0, 0], ["Ti", "1a", 0, 0, 0.3347], ["Ti", "1b", "1/3", "2/3", 0.5107], ["Cr", "1b", "1/3", "2/3", 0.8339], ["Ga", "1a", 0, 0, 0.6774], ["Ga", "1b", "1/3", "2/3", 0.1674], ["C", "1c", "2/3", "1/3", 0.4222], ["C", "1c", "2/3", "1/3", 0.9119]], "relaxed_in": "r²SCAN", "before_relaxation": {"source": "a calculated one, made by putting other elements into a structure from the Materials Project or the Crystallography Open Database and relaxing it with the learned potential PET-OMat", "space_group": "P3m1", "cell": {"a": 3.039, "c": 13.129}, "sites": [["Ti", "1a", 0, 0, 0], ["Ti", "1a", 0, 0, 0.3402], ["Ti", "1b", "1/3", "2/3", 0.5163], ["Cr", "1b", "1/3", "2/3", 0.8371], ["Ga", "1a", 0, 0, 0.6844], ["Ga", "1b", "1/3", "2/3", 0.1694], ["C", "1c", "2/3", "1/3", 0.428], ["C", "1c", "2/3", "1/3", 0.9106]]}}, "notes_on_the_results": {"notes": ["Through its 3 C, Ti1 shares edges with 3 Cr, and corners with 6 Ti (Ti–C–Ti 93°) and 3 Cr. Through their 3 C, Ti2 and Ti3 each share edges with 3 Ti, and corners with 9 Ti (Ti–C–Ti 92 to 180°). Through its 3 C, Cr shares edges with 3 Ti, and corners with 3 Ti and 6 Cr (Cr–C–Cr 97°). That count leaves out Ga.", "The formation energy is relative to ω-Ti (lower in r²SCAN than its usual form), antiferromagnetic bcc Cr, α-Ga and graphite.", "A non-collinear magnetic order, of which none was calculated, is likely to be lower.", "In its magnetic order, a distortion shifts atoms by up to 0.01 Å, which is averaged out in the structure that is given."]}, "run_times": {"relaxation_and_ground_state": ["r²SCAN single point, 8 runs (8 atoms): from 8 s (441 k-points, light settings) to 23 s (768 k-points, spin-polarised, light settings) on 4 vCPUs (AMD EPYC), summing to 2.1 min.", "r²SCAN single point, 12 runs (spin-polarised): from 10 s (16 atoms, 225 k-points, light settings) to 72 s (32 atoms, 256 k-points) on 16 vCPUs (AMD EPYC), summing to 7.7 min.", "r²SCAN relaxation, 6 runs (spin-polarised): from 17 s (8 atoms, 432 k-points, 5 steps) to 2.6 min (32 atoms, 256 k-points, 4 steps) on 16 vCPUs (AMD EPYC), summing to 7.9 min.", "r²SCAN single point with band energies (32 atoms, 256 k-points, bands at 178 k-points, spin-polarised): 3.1 min on 16 vCPUs (AMD EPYC).", "Together these used 5.1 vCPU-hours."]}}